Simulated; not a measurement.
{"film": "amorphous In–Ga–Zn oxide (In:Ga:Zn = 5:1:3)", "defect": "one H in an oxygen vacancy", "series": "Single H atoms in oxygen vacancies in amorphous In–Ga–Zn oxide (In:Ga:Zn = 5:1:3), from site to site", "method": "Plane-wave PAW DFT in our DFT code, at the one k-point (¼, ¼, ¼) and at the film's own fixed lattice. r²SCAN found the structures, with the middle of a smooth cutoff at 330 eV in the searches and then at 540 eV. HSE06, DD-PBE0 and HISS are single points at those structures, at 510 eV. DD-PBE0 has 1/ε∞ = 0.255 of exact exchange, by the film's calculated ε∞, and HISS is a double range-separated hybrid. An even number of electrons was relaxed without spin, and then tested for a lower magnetic state in r²SCAN, but in the hybrids only at saddles with a narrow gap. \"HSE06, relaxed\" is no single point, but has each structure converged again in HSE06. At each charge DFT relaxed starting structures about the site, and for a full shell that stayed there a learned potential proposed more. The lowest form at the site was taken, which needn't be the lowest in the cell. Where hops were searched, it then settled, step by step, into any lower minimum that it reaches with its electrons kept, either over less than 0.2 eV or, if that minimum is no hop away, by a way no higher than its lowest hop. Values are for the settled form unless they say otherwise. Only forms with the H on metal were searched, and a hydroxyl beside trapped electrons may lie lower. Further electrons count as the defect's if a metal within 4.2 Å of the H has a good share of them, so their trap may be a new bond beside it. Some starts at −1 moved metals or an O by 1 to 3 Å to make room for one, and how fast such a form arises is unknown. The learned potential followed up only the first round of those starts, and only where that gave a new or lower form. A formation energy has the Fermi level at the conduction edge, counts O from ½O₂ and H from ½H₂ at rest, and has Kumagai and Oba's correction for a charge's images. A level (q/q′) is the Fermi level at which those charges tie. Levels are counted from the same method's conduction edge in the perfect cell, with its atoms at rest, so a negative one is in the gap and a positive one in the band. That edge is at Γ, from a 2×2×2 mesh. Electrons that spread over more than a quarter of the atoms are the band's, and give no value. Atoms' shares and charges, lengths and harmonic wavenumbers are r²SCAN's. A free energy adds the ideal gas and three modes for each atom that comes or goes, and no other change in the film's vibrations or edges. To see whether the glass itself had relaxed, each full shell's form was undone, with any missing O put back in the best of up to 25 holes. A form one hop away wasn't, and may include such a gain. It's the end of one of the lowest few hops, and others may end lower. In, Ga and Zn count as bonded to O within 2.65, 2.35 and 2.5 Å, and to H within 2.45, 2.2 and 2.25. A bond to O is broken or made if it passes that by 0.15 Å on both sides. Coordinates are in Å from the O, the vacant site, the H or the middle of two H.", "film's_making": "The film is modelled by 6 cubic, periodic and stoichiometric cells of 168 atoms, with no surface and no hydrogen of their own. A learned potential cooled each from a melt, at 10 K/ps from 1,900 to 700 K, at no pressure. 2 more of this film's cells were dropped for beginning to crystallise. r²SCAN relaxed the cells to zero pressure, though a cube keeps a shear stress of about 1 GPa, and aged them: it put a vacancy (neutral, and +2) or a proton at each O, or a hydride beside each metal atom, relaxed, undid that and relaxed again, and kept any form that was over 0.04 eV lower with no O–O or metal–metal bond. A wider search can still find lower ones. A sputtered or ALD film isn't made so, and its structure may differ.", "known_errors": "At 34 sites r²SCAN's search was repeated with twice the effort and another seed. Of their 60 forms, 49 kept their energy within 0.05 eV. Seven came out lower, by up to 0.4 eV (about 30% of r²SCAN's gap), and four higher, by up to 0.75. Forms in five compositions were relaxed again in cells eight times as large, in r²SCAN at the lower cutoff and with no new search. Some bare vacancies then gave their electrons to the band, and fell by 0.4 to 1.5 eV (30% of r²SCAN's gap or more), so the small cell can hold forms that a film wouldn't. They were all three neutral ones whose filled level lay within 0.3 eV of the conduction edge, three of 13 from there to 0.7, and seven of nine at +1 within 0.6, but none of 13 deeper forms. With electrons kept at the defect, 39 levels moved by 0.05 eV (root mean square; 4% of that gap), and 81 formation energies by 0.06, but 20 others, in which more than five atoms move over 0.5 Å, by 0.18 (15%). At the same structures, 16 r²SCAN levels differed in VASP by 0.04 eV, and 40 formation energies by 0.07 (root mean squares; 3 and 5% of the gap). From each method's conduction edge, 29 levels lay on average 0.57 eV higher in r²SCAN than in the RPA with G₀W₀'s edge, and 0.40 higher in HSE06 (19 and 14% of G₀W₀'s gap). DD-PBE0's and HISS's differed from the RPA's by 2 and 5% of it (root mean squares), though their gaps are 17% wider. Those tests were made before starts that rearrange the film were added at −1. With about twice the starts, that form's energy then stayed within 0.05 eV at 11 of 16 sites, fell at two, by up to 0.7 eV (about half of r²SCAN's gap), and rose at three, by up to 0.5. In cells eight times as large, 20 forms with two electrons trapped beside one H were relaxed again too. Five of the nine whose filled level lay over r²SCAN's conduction edge or within 0.3 eV of it gave them to the band, but none of 11 deeper ones. With their electrons kept, their levels moved by 0.05 eV (root mean square; 3% of r²SCAN's gap). ", "lab_check": "We found no measured thermodynamic level or formation energy of this defect in an amorphous film, so those and their trends with composition are unchecked. In crystalline ZnO, r²SCAN makes H on an O site a shallow donor, as is observed. Five of hydrogen's harmonic wavenumbers in crystalline ZnO and In₂O₃ were 5.3% from measured ones in r²SCAN (root mean square, with the stretches' anharmonicity taken out), which just misses our bar of 5%. This defect's two were 8% low and 5% high. HSE06's gap of amorphous InGaZnO₄ is 21% under measured ones, and DD-PBE0's and HISS's are 8 to 9% over.", "cell": {"atoms": "In40 Ga8 Zn24 O96", "side_Å": 12.97, "film's_density_g/cm³": 6.31}, "site": "cell 2, site 151 (GaZn2), an O that was chosen at random, apart from its cell's others", "that_O_in_the_perfect_film": {"its_metals_(and_how_many_O_each_has)": "Ga at 1.85 Å (4 O), Zn at 1.94 Å (4 O), Zn at 1.95 Å (4 O)", "Bader_charge_e": -1.31, "electron's_potential_energy_over_the_mean_at_O_eV": -0.36, "atoms_within_3.5_Å_xyz": "O 0.00 0.00 0.00; Ga 0.61 -1.64 -0.60; Zn 1.00 1.59 -0.46; Zn -1.10 0.22 1.59; In -2.34 -0.78 -1.37; O -0.92 -2.38 -1.34; O 1.50 -2.37 0.91; O -2.15 1.25 -1.66; O -0.85 -1.45 2.60; O 1.93 -1.69 -1.87; O 1.79 2.44 1.09; O 2.51 1.24 -1.78; O -2.72 1.27 1.51; Ga 2.69 -1.14 1.77; O 0.34 2.94 -1.72"}, "cell's_gap_eV": {"r²SCAN": 1.18, "HSE06": 2.23, "DD-PBE0": 2.97, "HISS": 3.12, "HSE06, relaxed": 2.28}, "calculated_static_permittivity_in_the_correction": 14.3, "charges": [{"charge": "+1", "starting_structures": "25", "hydrogen_is": "H on metal", "hydrogen": [{"nearest_O_Å": 2.765, "its_metals": "Ga at 1.72 Å (3 O), Zn at 1.77 Å (3 O)", "Bader_charge_e": -0.48}], "from_the_chosen_site_Å": 0.39, "film's_change": {"furthest_move": "Zn by 0.31 Å"}, "atoms_within_3.5_Å_xyz": "H 0.00 0.00 0.00; Ga 0.30 -1.60 -0.56; Zn 0.70 1.58 -0.38; Zn -1.73 0.21 1.89; O 1.10 -2.34 0.98; O -1.28 -2.23 -1.24; O 1.61 -1.70 -1.82; O 2.15 1.22 -1.72; O -2.37 1.20 -1.44; O 1.37 2.41 1.20; Ga 2.30 -1.14 1.87; O -1.22 -1.42 2.61; In -2.84 -0.81 -1.39; O -0.02 2.90 -1.60; Ga 1.69 -0.22 -2.88; O 1.45 -0.04 3.09; O 0.05 0.33 -3.42", "H's_wavenumbers_cm⁻¹": [1436, 812, 665], "formation_energy_eV": {"r²SCAN": 3.55, "HSE06": 3.59, "DD-PBE0": 3.92, "HISS": 4.23, "HSE06, relaxed": 3.63}, "of_which_the_images'_correction_in_r²SCAN_eV": 0.1, "a_lower_form_one_hop_away": {"hop": "from H on metal to a hydroxyl", "barrier_in_r²SCAN_eV": 1.47, "formation_energy_eV": {"r²SCAN": 3.26, "HSE06": 3.27, "DD-PBE0": 3.61, "HISS": 4.1, "HSE06, relaxed": 3.3}}, "to_add_for_a_free_energy_eV": {"for its O, against 0.2 bar of O₂": {"100 °C": -0.39}, "for its H, against 0.05 bar of H₂": {"100 °C": 0.3}, "note": "Those two gases can't be in equilibrium together. In H₂, water sets a far lower potential for O, which wasn't calculated."}}, {"charge": "0", "starting_structures": "9, of which 8 gave electrons to the conduction band", "hydrogen_is": "H on metal", "hydrogen": [{"nearest_O_Å": 2.51, "its_metals": "Zn at 1.62 Å (3 O), Zn at 1.68 Å (3 O)", "Bader_charge_e": -0.44}], "trapped_electrons": {"of_the_highest_filled_level": "Ga with 3 O has 25% (and gains 0.43 e), In with 5 O has 8% (and gains 0.12 e)", "closest_of_those_metals": "Ga–In at 3.38 Å, against 3.99 in the perfect film"}, "from_the_chosen_site_Å": 0.91, "film's_change": {"furthest_move": "O by 1.44 Å", "move_over_0.5_Å": "1 O and 1 Ga", "bonds_broken": "2 In–O and 1 Zn–O", "bonds_made": "1 In–O and 1 Zn–O"}, "trapped_electrons'_Kohn–Sham_level_eV": {"r²SCAN": -0.04, "HSE06": -0.5, "DD-PBE0": -1.18, "HISS": -1.02, "HSE06, relaxed": -0.57}, "formation_energy_eV": {"r²SCAN": 5.25, "HSE06": 5.14, "DD-PBE0": 5.16, "HISS": 5.46, "HSE06, relaxed": 5.12}}, {"charge": "−1", "starting_structures": "68, of which 38 gave electrons to the conduction band, 2 went to another place or bonding and 2 trapped their charge elsewhere in the film", "hydrogen_is": "H on metal", "hydrogen": [{"nearest_O_Å": 2.648, "its_metals": "Zn at 1.65 Å (3 O), Zn at 1.65 Å (3 O)", "Bader_charge_e": -0.45}], "trapped_electrons": {"of_the_highest_filled_level": "In with 3 O has 18% (and gains 0.59 e), Ga with 3 O has 17% (and gains 0.57 e)", "closest_of_those_metals": "In–Ga at 2.71 Å, against 3.17 in the perfect film"}, "from_the_chosen_site_Å": 0.81, "film's_change": {"furthest_move": "O by 1.10 Å", "move_over_0.5_Å": "1 O and 1 Ga", "bonds_broken": "1 In–O", "bonds_made": "1 In–O"}, "atoms_within_3.5_Å_xyz": "H 0.00 0.00 0.00; Zn 0.86 1.09 -0.89; Zn -1.21 -0.25 1.11; O 1.79 1.85 0.62; Zn 0.72 1.53 2.17; Ga 0.06 -2.56 -1.22; O -1.02 -1.97 2.03; O 1.71 -0.65 2.48; O -2.89 0.66 0.99; O -0.88 0.70 2.92; O 1.24 -2.93 0.34; In -2.34 -1.39 -1.67; O 0.18 2.31 -2.24; O -2.32 0.67 -2.15; Ga 2.47 -1.74 1.17; O 2.28 0.57 -2.23", "H's_wavenumbers_cm⁻¹": [1730, 732, 528], "trapped_electrons'_Kohn–Sham_level_eV": {"r²SCAN": -0.4, "HSE06": -1.02, "DD-PBE0": -1.71, "HISS": -1.59, "HSE06, relaxed": -1.06}, "formation_energy_eV": {"r²SCAN": 4.82, "HSE06": 4.51, "DD-PBE0": 4.21, "HISS": 4.51, "HSE06, relaxed": 4.45}, "of_which_the_images'_correction_in_r²SCAN_eV": 0.08, "to_add_for_a_free_energy_eV": {"for its O, against 0.2 bar of O₂": {"100 °C": -0.39}, "for its H, against 0.05 bar of H₂": {"100 °C": 0.3}, "note": "Those two gases can't be in equilibrium together. In H₂, water sets a far lower potential for O, which wasn't calculated."}}], "level_(+1/−1)_from_the_conduction_edge_eV": {"r²SCAN": 0.64, "HSE06": 0.46, "DD-PBE0": 0.14, "HISS": 0.14, "HSE06, relaxed": 0.41}, "that_level_with_the_lower_forms_one_hop_away_eV": {"r²SCAN": 0.78, "HSE06": 0.62, "DD-PBE0": 0.3, "HISS": 0.2, "HSE06, relaxed": 0.58}, "stable_charge_at_the_conduction_edge,_before_any_hop": {"r²SCAN": "+1", "HSE06": "+1", "DD-PBE0": "+1", "HISS": "+1", "HSE06, relaxed": "+1"}, "those_methods_agree_on_it": true, "formation_energy_of_this_site's_vacancy_with_no_H,_before_any_settling_elsewhere,_by_charge_eV": {"+2": {"r²SCAN": 3.63, "HSE06": 3.74, "DD-PBE0": 4.39, "HISS": 4.75, "HSE06, relaxed": 3.8}, "0": {"r²SCAN": 4.15, "HSE06": 3.99, "DD-PBE0": 4.01, "HISS": 4.45, "HSE06, relaxed": 3.98}}, "energy_of_filling_it_from_H₂,_for_each_H,_with_electrons_at_the_conduction_edge_eV": {"from charge 0 to +1": {"r²SCAN": -0.6, "HSE06": -0.39, "DD-PBE0": -0.08, "HISS": -0.22, "HSE06, relaxed": -0.36}, "from charge +2 to +1": {"r²SCAN": -0.08, "HSE06": -0.14, "DD-PBE0": -0.47, "HISS": -0.52, "HSE06, relaxed": -0.17}}, "notes": ["At charge 0, in r²SCAN, HSE06 and relaxed HSE06, the highest filled level lies over the conduction edge or within 0.6 eV of it, so in a larger cell the band may take its electrons."], "note_on_the_runs": "A run of rough relaxations has up to four, with the time of all and the steps of the longest.", "run_times": ["rough r²SCAN relaxations of a search, in our DFT code, 13 runs (168 atoms): 31 to 460 s each on 8 vCPUs (AMD EPYC).", "relaxations with a learned potential, and not DFT, 2 runs (168 atoms): 6 to 8 s each on one shared H100.", "rough r²SCAN relaxations of a search, in our DFT code, 25 runs (168 atoms): 94 to 1,233 s each on 4 vCPUs (AMD EPYC, Intel Xeon).", "r²SCAN relaxation and single point, in our DFT code, 4 runs (168 atoms): 198 to 686 s each on 8 vCPUs (AMD EPYC, Intel Xeon).", "single points in HSE06, DD-PBE0, HISS, with the search for lower states, in our DFT code, 2 runs (168 atoms): 52 to 53 s each on one H200.", "HSE06 relaxation and single point, in our DFT code, 2 runs (168 atoms): 25 to 26 s each on one H200.", "r²SCAN force constants by finite differences, in our DFT code, 3 runs (168 atoms): 154 to 295 s each on 8 vCPUs (AMD EPYC).", "single points in HSE06, DD-PBE0, HISS, with the search for lower states, in our DFT code, 2 runs (168 atoms): 53 to 101 s each on one H100.", "HSE06 relaxation and single point, in our DFT code, 2 runs (168 atoms): 27 to 49 s each on one H100.", "the molecule O₂ in each method, in our DFT code (2 atoms): 43 s on one H200.", "the molecule H₂ in each method, in our DFT code (2 atoms): 44 s on one H200.", "single points in r²SCAN, HSE06, DD-PBE0, HISS, with the search for lower states, in our DFT code (168 atoms): 128 s on one H200.", "single points in HSE06, with the search for lower states, in our DFT code (168 atoms): 43 s on one H200."]}